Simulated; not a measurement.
{"formula": "Th2Rh6B", "space_group": "Fm-3m", "property": "Bader charges", "method": {"name": "r²SCAN, with Bader's analysis of the density", "program": "our DFT code", "known_error": "In our tests on over 100 crystals, our DFT code's and VASP's mean charges of an element differed by 0.01 e in the median, and by about 0.3 e at most, in perchlorates, where our DFT code's match a calculation with all the electrons."}, "notes": ["A Bader charge is not an oxidation state: in a salt it's usually smaller, and in an alloy it also counts how the atoms share the space.", "Our own script averages the atoms' charges, and gives any maximum of the density on a bond between two like atoms of a non-metal or metalloid to those atoms.", "Electrons between the atoms, as in an electride, count as an atom's unless the density has a maximum there.", "The values leave out spin–orbit coupling."], "caution": "The crystal's structure or ground state is in some doubt; see the notes after the results.", "structure": {"cell": {"a": 8.339}, "sites": [["Th", "8c", 0.25, 0.25, 0.25], ["Rh", "24e", 0.2546, 0, 0], ["B", "4a", 0, 0, 0]], "relaxed_in": "r²SCAN", "starting_structure": "a calculated one from the Open Quantum Materials Database"}, "values": {"mean_charges_e": {"Th": 1.76, "Rh": -0.6, "B": 0.06}, "mean_basin_volumes_Å3": {"Th": 18.4, "Rh": 17.0, "B": 6.5}}, "ground_state": {"method": "r²SCAN", "program": "our DFT code", "energy_above_hull_meV_per_atom": 0, "magnetic_order": "ferromagnetic", "kind_of_order_is_decided_in_this_method": false}, "notes_on_the_results": {"notes": ["The remaining notes are on the crystal's structure and ground state.", "The magnetic order is undecided, since the lowest states are too close to rank with confidence. DFT often gives a metal weak moments that the real one lacks, so this one's may not be real."]}, "run_times": {"this_property": ["Our DFT code, r²SCAN single point with Bader charges (9 atoms, 9×9×9 k-mesh, spin-polarised): 49 s on 4 vCPUs (Intel Xeon)."]}}